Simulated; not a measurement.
{"title": "Dissociative adsorption, on bare Pd(111): N₂H₄ dissociates at its N–N bond", "sort": "dissociative adsorption", "process": "Steps of this sort occur in chemical vapour and atomic layer deposition. These molecules and this surface are one of many combinations that were calculated for comparison, and need not be a working process.", "equation": "N₂H₄ → NH₂* + NH₂*", "notation": "A star marks what is bound to the surface.", "surface": "bare Pd(111)", "molecules": ["N₂H₄, hydrazine"], "series": [{"series": "on several surfaces: N₂H₄ dissociates at its N–N bond", "what_changes": "the surface", "here": "bare Pd(111)"}], "method": {"slab": "The slab was cut from the bulk crystal, with 4 atomic layers. The lowest 2 are held at the bulk's places. The cell has r²SCAN+rVV10's own lattice constants. For this record DFT relaxed all but the 32 held atoms of the slab's 64 (Pd₆₄), in a periodic cell of 11.00 by 11.00 Å at 120° (1.05 nm²) that is 22.5 Å high.", "dft": "Plane-wave PAW DFT in our DFT code, with a cutoff of 510 eV (around which the plane waves fade out), a 3×3 mesh of k-points shifted from Γ by 0.5 and 0.5 of a step, Gaussian smearing of 0.2 eV and a dipole correction. Each gas is one molecule in a box, at the same cutoff. Structures were converged on r²SCAN+rVV10's own forces, to 0.03 eV/Å unless a doubt says otherwise, by our optimiser, in which a learned potential only chooses the next point. Each energy is then a single point with a search for lower electronic states, magnetic ones included. That search keeps the metal's magnetic order.", "search": "Paths were searched with the potential PET-MAD (PET-MAD-S 1.6, learned from r²SCAN without spin), with D3(BJ) added. From 2 choices of reacting atoms it relaxed 207 poses with the bonds half made, tried to climb from 19 of them to saddles, and drove the bonds from 20 other starts, and found 37 paths, repeats included. The choices were of these sorts: over one Pd atom; with the molecule's N brought to a Pd atom bonded to nine Pd, and its N to a Pd atom bonded to nine Pd. A second learned potential made 131 further searches for saddles and relaxed 200 poses of the adsorbed gas. 4 of the lowest paths were then tried in DFT. The record gives one that runs downhill from the gas if there is one, and otherwise the lowest, preferring those without side reactions. Each saddle has a negative curvature in DFT, and was followed down on both sides. A lower path, or another reaction altogether, may exist. Any barrier between the gas and the path's start wasn't searched for in DFT.", "zero_point_terms": "They are harmonic, from the vibrations of 7 atoms at and around the reacting bonds, with all the others held. Each is for r²SCAN+rVV10's own states, and needn't suit a method whose value is between others.", "warnings": "The optimiser's points go through the program's interface for dynamics, which can warn of a trajectory's energy whenever the search jumps to an unrelated structure. A real change of electronic state at a given structure shows against its single point, and is then listed as a doubt."}, "known_errors": ["This sort of step missed our check against measurements. Against 10 barriers from the gas to the dissociation of H₂, CH₄ and NH₃ on elemental metals, derived from experiments, r²SCAN+rVV10 was off by 0.34 eV on average (55% of their mean size), and too low in 9. Of 24 differences over 0.3 eV between those cases, r²SCAN+rVV10 had the right sign in 24, and was off by 0.26 eV (35%) on average. Most of the references are for a rigid face, where ours relaxes. That of H₂ on Ru is on the way in from the gas, where ours is a later saddle. No precursor was checked.", "In 97 random steps of this kind, searched with one potential, a second search with twice the tries found a path more than 0.1 eV lower, or one with no barrier, in 16, where barriers averaged 0.9 eV. Three slower ones hadn't ended, and neither search can find a mechanism that wasn't among its routes.", "On our structures, mostly of non-metals, VASP's single points repeated 133 of r²SCAN+rVV10's barriers to 0.008 eV on average (1% of their mean size), and 159 reaction energies to 0.012 eV (1%). A finer k-mesh moved such values by under 0.01 eV on average (under 1%), and by 0.17 eV at most.", "Energies are electronic ones, extrapolated to no smearing, with no zero-point, thermal or entropy terms and no spin–orbit coupling. They hold for this slab and coverage, and the slab's size wasn't varied for this case."], "doubts": ["Some of these results are doubtful; see the notes after them."], "reacting_bonds": {"site_and_mechanism": "over one Pd atom (as the search began, since a pair that it drew together doesn't meet on the path)", "bonds_to_break": ["N65–N66"], "pairs_that_the_search_drew_together": ["N65–Pd53", "N66–Pd53"]}, "outcome": "One saddle was found on the path.", "values": [{"quantity": "barrier", "definition": "The energy of the saddle less that of the adsorbed complex. The path itself starts 0.05 eV above the latter, and no barrier between those two was calculated.", "eV": {"r²SCAN+rVV10": 0.94, "rev-vdW-DF2": 0.86, "RPBE": 1.02}, "agreement": "The slab's 2 methods with dispersion span 0.08 eV, or 9% of r²SCAN+rVV10's value.", "zero_point_term_to_add_eV": {"r²SCAN+rVV10": -0.16}}, {"quantity": "saddle's energy from the gas", "definition": "The energy of the saddle less that of the reactants apart. It's negative where the saddle lies below the gas's level.", "eV": {"r²SCAN+rVV10": -0.37, "rev-vdW-DF2": -0.38, "RPBE": 0.52}, "zero_point_term_to_add_eV": {"r²SCAN+rVV10": -0.1}}, {"quantity": "reverse barrier", "definition": "The energy of the saddle less that of the path's end.", "eV": {"r²SCAN+rVV10": 1.75, "rev-vdW-DF2": 1.59, "RPBE": 1.42}, "agreement": "The slab's 2 methods with dispersion span 0.16 eV, or 9% of r²SCAN+rVV10's value.", "zero_point_term_to_add_eV": {"r²SCAN+rVV10": -0.06}}, {"quantity": "adsorption energy", "definition": "The energy of the adsorbed complex less that of the reactants apart. It's negative where the gas binds, before it reacts. Only places near the reacting sites were searched.", "eV": {"r²SCAN+rVV10": -1.31, "rev-vdW-DF2": -1.24, "RPBE": -0.49}, "zero_point_term_to_add_eV": {"r²SCAN+rVV10": 0.07}}, {"quantity": "reaction energy", "definition": "The energy of the path's end less that of the reactants apart. It's negative where the step releases energy. The product is the minimum in which this path ends, and may not be the lowest.", "eV": {"r²SCAN+rVV10": -2.12, "rev-vdW-DF2": -1.97, "RPBE": -0.89}, "zero_point_term_to_add_eV": {"r²SCAN+rVV10": -0.04}}], "rate_constants": {"about": "log₁₀ of rates in s⁻¹ over one saddle at one site, by harmonic transition-state theory. Each takes its method's energies, and r²SCAN+rVV10's quantum vibrations of the atoms that the zero-point terms cover, with those under 50 cm⁻¹ raised to that. The spread is that of the methods with dispersion. It isn't the whole error, since tunnelling, other paths, anharmonic motion and the other atoms' entropy are left out. None is given where a barrier is too low for the theory, or from a molecule that the method binds by under 3kT. They haven't been checked against measurements, and aren't rates of growth or etching.", "tables": [{"of": "From the adsorbed complex over the saddle. The molecule can desorb instead, so this doesn't rank gases by how readily they react.", "rates": [{"celsius": 100, "log10_per_second": {"r²SCAN+rVV10": 1.8, "rev-vdW-DF2": 2.9, "RPBE": 0.8}, "spread_in_decades": 1.1}, {"celsius": 200, "log10_per_second": {"r²SCAN+rVV10": 4.1, "rev-vdW-DF2": 5.0, "RPBE": 3.3}, "spread_in_decades": 0.9}, {"celsius": 300, "log10_per_second": {"r²SCAN+rVV10": 5.6, "rev-vdW-DF2": 6.4, "RPBE": 5.0}, "spread_in_decades": 0.8}, {"celsius": 400, "log10_per_second": {"r²SCAN+rVV10": 6.7, "rev-vdW-DF2": 7.4, "RPBE": 6.2}, "spread_in_decades": 0.7}]}, {"of": "Backwards from the path's end over the saddle.", "rates": [{"celsius": 100, "log10_per_second": {"r²SCAN+rVV10": -9.4, "rev-vdW-DF2": -7.2, "RPBE": -4.9}, "spread_in_decades": 2.2}, {"celsius": 200, "log10_per_second": {"r²SCAN+rVV10": -4.5, "rev-vdW-DF2": -2.8, "RPBE": -0.9}, "spread_in_decades": 1.7}, {"celsius": 300, "log10_per_second": {"r²SCAN+rVV10": -1.3, "rev-vdW-DF2": 0.2, "RPBE": 1.7}, "spread_in_decades": 1.5}, {"celsius": 400, "log10_per_second": {"r²SCAN+rVV10": 1.0, "rev-vdW-DF2": 2.2, "RPBE": 3.5}, "spread_in_decades": 1.2}]}]}, "notes": ["A separate search over sites and conformers found no product of this equation alone that lies more than 0.05 eV below this path's.", "In rev-vdW-DF2 the atoms' moments differ much from r²SCAN+rVV10's in the surface before the step, the saddle, the path's end and the adsorbed complex.", "In RPBE the atoms' moments differ much from r²SCAN+rVV10's in the surface before the step, the saddle, the path's end and the adsorbed complex."], "states": {"about": "All of these are r²SCAN+rVV10's, unless a key names another method. An atom's number is its place in the cell, and a bonded neighbour is any atom within about 1.3 times the sum of the covalent radii, which at a saddle can be a mere contact. Energies count from the surface before the step, with any arriving gas far away. An imaginary wavenumber is from DFT's curvature along a direction that the optimiser's model gave, so its size is a lower limit. Stiff vibrations are the harmonic ones above 1300 cm⁻¹, of the atoms around the reacting bonds alone. Atoms' moments are Hirshfeld's. Where a molecule has no bound empty level, its LUMO is a state of its box. A d band's centre is taken from 10 eV below the Fermi level to 5 eV above. The dipole is the whole cell's, and is positive where its positive end is on top.", "in_order": [{"state": "the surface before the step", "is": "a minimum", "bonded_neighbours_Å": {"Pd53": "9 Pd at 2.75 to 2.76"}, "bader_charges_e": {"Pd53": -0.04}, "moments_muB": {"cell": 25.02, "Pd53": 0.33}, "work_function_eV": 5.27, "d_band_centres_from_the_fermi_level_eV": {"Pd53": -1.94}, "cell's_moment_by_method_muB": {"r²SCAN+rVV10": 25.0, "rev-vdW-DF2": 0.0, "RPBE": 0.0}, "dipole_e_Å": 0.0}, {"state": "the arriving gas", "is": "a molecule of N₂H₄", "lengths_Å": {"N65–N66": 1.43}, "stiff_vibrations_per_cm": [1305, 1338, 1673, 1686, 3441, 3453, 3547, 3556], "bonded_neighbours_Å": {"N65": "H68 1.01, H67 1.02, N66 1.43", "N66": "H69 1.01, H70 1.02, N65 1.43"}, "bader_charges_e": {"N65": -0.69, "N66": -0.69}, "homo_lumo_gap_eV": {"r²SCAN+rVV10": 5.77}}, {"state": "the adsorbed complex", "is": "a minimum off the path, the lowest that was found with the gas whole, which may lie at another site", "energy_eV": -1.31, "lengths_Å": {"N65–N66": 1.45, "N65–Pd53": 2.11, "H68–Pd53": 2.61}, "stiff_vibrations_per_cm": [1473, 1612, 1660, 3348, 3420, 3445, 3515], "bonded_neighbours_Å": {"Pd53": "N65 2.11, 9 Pd at 2.76 to 2.81", "N65": "H67 1.02, H68 1.02, N66 1.45, Pd53 2.11", "N66": "H70 1.02, H69 1.02, N65 1.45", "H68": "N65 1.02"}, "bader_charges_e": {"Pd53": 0.12, "N65": -0.68, "N66": -0.66, "H68": 0.41, "sum over the atoms from the gas": 0.25}, "moments_muB": {"cell": 24.21, "Pd53": 0.22, "N65": 0.02, "N66": 0.01, "H68": 0.0}, "work_function_eV": 4.67, "dipole_e_Å": 0.34}, {"state": "the path's start", "is": "a minimum", "energy_eV": -1.27, "lengths_Å": {"N65–N66": 1.46, "N65–Pd53": 2.18, "N66–Pd53": 2.97}, "other_bonds_since_the_reactants": "Pd49–N66 formed"}, {"state": "the saddle", "is": "a saddle", "energy_eV": -0.37, "lengths_Å": {"N65–N66": 2.1, "N65–Pd53": 2.0, "N66–Pd53": 3.15}, "imaginary_wavenumber_per_cm": 372, "stiff_vibrations_per_cm": [1456, 1472, 3420, 3423, 3552, 3554], "bonded_neighbours_Å": {"Pd53": "N65 2.00, 9 Pd at 2.74 to 2.82", "N65": "H68 1.02, H67 1.02, Pd53 2.00", "N66": "H69 1.02, H70 1.02, Pd49 2.01"}, "bader_charges_e": {"Pd53": 0.19, "N65": -0.83, "N66": -0.83, "sum over the atoms from the gas": -0.13}, "moments_muB": {"cell": 24.57, "Pd53": 0.25, "N65": 0.25, "N66": 0.25}, "work_function_eV": 4.26, "dipole_e_Å": 0.58, "other_bonds_since_the_reactants": "Pd49–N66 formed"}, {"state": "the path's end", "is": "a minimum", "energy_eV": -2.12, "lengths_Å": {"N65–N66": 5.5, "N65–Pd53": 2.05, "N66–Pd53": 4.37}, "stiff_vibrations_per_cm": [1507, 1510, 3433, 3433, 3529, 3530], "bonded_neighbours_Å": {"Pd53": "N65 2.05, 9 Pd at 2.71 to 2.86", "N65": "H68 1.02, H67 1.02, Pd57 2.05, Pd53 2.05", "N66": "H70 1.02, H69 1.02, Pd49 2.05, Pd61 2.05"}, "bader_charges_e": {"Pd53": 0.15, "N65": -1.01, "N66": -1.01, "sum over the atoms from the gas": -0.46}, "moments_muB": {"cell": 22.41, "Pd53": 0.11, "N65": 0.01, "N66": 0.01}, "work_function_eV": 4.4, "dipole_e_Å": 0.5, "other_bonds_since_the_reactants": "Pd49–N66, Pd57–N65 and Pd61–N66 formed"}]}, "structures": {"about": "Positions in Å of the reacting groups and the atoms that hold them, with the vacuum along +z. The slab is periodic in its plane, so two bonded atoms may be printed a cell apart. The minima and saddles are r²SCAN+rVV10's.", "the path's start": "Pd49 -0.01 6.36 12.78; Pd53 2.77 6.36 12.78; Pd57 5.52 6.36 12.74; Pd61 -2.76 6.36 12.74; N65 2.11 6.32 14.85; N66 0.65 6.32 14.85; H67 2.45 7.13 15.35; H68 2.45 5.48 15.31; H69 0.31 7.13 15.35; H70 0.31 5.47 15.31", "the saddle": "Pd49 -0.03 6.37 12.81; Pd53 2.79 6.37 12.81; Pd57 5.53 6.36 12.73; Pd61 -2.77 6.36 12.73; N65 2.43 6.31 14.78; N66 0.33 6.32 14.78; H67 2.67 7.13 15.34; H68 2.67 5.46 15.29; H69 0.10 7.14 15.33; H70 0.09 5.48 15.30", "the path's end": "Pd49 0.03 6.41 12.83; Pd53 2.74 6.41 12.83; Pd57 5.53 6.41 12.83; Pd61 -2.76 6.41 12.83; N65 4.13 6.29 14.33; N66 -1.37 6.29 14.33; H67 4.13 7.09 14.95; H68 4.13 5.44 14.89; H69 -1.37 7.09 14.95; H70 -1.37 5.44 14.89"}, "notes_on_the_results": {"doubts": ["r²SCAN+rVV10 makes this slab magnetic, which is probably an artefact of the functional, and an adsorbate that quenches its moments pays for that."]}, "run_times": ["search for the step's paths with the learned potential PET-MAD and D3(BJ) (70 atoms): 1,640 s on 16 vCPUs (Intel Xeon).", "first guesses at the step's saddles with the learned potential PET-MAD and D3(BJ) (70 atoms): 249 s on 16 vCPUs (AMD EPYC).", "searches for saddles and their ends with a learned potential, and not DFT, 3 runs (70 atoms): 26 to 304 s each on one shared H100.", "turning groups about their bonds, with no energies: 2 s on 4 vCPUs (Intel Xeon).", "relaxations with a learned potential, and not DFT, 2 runs (70 atoms): 9 to 14 s each on one shared H100.", "checks of the proposed structures with the learned potential PET-MAD and D3(BJ), 2 runs (70 atoms): 18 to 97 s each on 8 vCPUs (AMD EPYC, Intel Xeon).", "r²SCAN+rVV10 relaxation in our DFT code, with the learned potential PET-MAD choosing the steps, 8 runs (64 to 70 atoms): 347 to 1,344 s each on 16 vCPUs (AMD EPYC, Intel Xeon).", "r²SCAN+rVV10 single point in our DFT code, with a search for lower electronic states, 11 runs (64 to 70 atoms): 424 to 1,238 s each on 16 vCPUs (AMD EPYC 9755, Intel Xeon, Intel Xeon 6975P-C).", "r²SCAN+rVV10 relaxation of a molecule in our DFT code, with the learned potential PET-MAD choosing the steps (6 atoms): 12 s on 8 vCPUs (AMD EPYC).", "r²SCAN+rVV10 single point of a molecule in our DFT code, with a search for lower electronic states (6 atoms): 12 s on 8 vCPUs (AMD EPYC).", "r²SCAN+rVV10 search for saddles and their ends in our DFT code, with the learned potential PET-MAD choosing the steps (70 atoms): 12,848 s on 16 vCPUs (Intel Xeon).", "search for the lowest product with the learned potential PET-MAD and D3(BJ) (70 atoms): 293 s on 16 vCPUs (AMD EPYC).", "rev-vdW-DF2 single point of a molecule in our DFT code, with a search for lower electronic states (6 atoms): 9 s on 8 vCPUs (AMD EPYC).", "RPBE single point of a molecule in our DFT code, with a search for lower electronic states (6 atoms): 5 s on 8 vCPUs (AMD EPYC).", "rev-vdW-DF2 single point in our DFT code, with a search for lower electronic states (64 atoms): 165 s on 16 vCPUs (AMD EPYC).", "RPBE single point in our DFT code, with a search for lower electronic states (64 atoms): 376 s on 16 vCPUs (Intel Xeon).", "rev-vdW-DF2 single points on 3 structures in our DFT code, with a search for lower electronic states (70 atoms): 1,776 s on 16 vCPUs (Intel Xeon 6975P-C).", "RPBE single points on 3 structures in our DFT code, with a search for lower electronic states (70 atoms): 1,165 s on 16 vCPUs (Intel Xeon).", "r²SCAN+rVV10 force constants by finite differences in our DFT code, 4 runs (64 to 70 atoms): 639 to 4,040 s each on 16 vCPUs (AMD EPYC 9755, Intel Xeon, Intel Xeon 6975P-C).", "r²SCAN+rVV10 force constants by finite differences in our DFT code (6 atoms): 61 s on 8 vCPUs (AMD EPYC)."]}